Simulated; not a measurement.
{"formula": "Bi2(SO4)3", "space_group": "C2/c", "property": "shifts of the vibrations at Γ with pressure", "method": {"name": "harmonic modes at Γ, from force constants by perturbation theory in r²SCAN, in cells with 2% less and more volume, with the shape and atoms relaxed", "program": "The DFT code, with our own scripts for the modes and their slopes", "known_error": "In our tests on 14 insulators without moments, half of 62 measured slopes, all under 10 cm⁻¹ per GPa, were met within 0.4, and nine in ten within 1.1."}, "notes": ["A Grüneisen parameter is −d ln ν/d ln V, and a slope is that times the frequency over the bulk modulus, both at zero pressure and 0 K.", "Under 50 cm⁻¹ neither a Grüneisen parameter nor a slope counts as a value, since a small error in the forces can change them much.", "In our tests, two codes' Grüneisen parameters differed by up to 0.15 for lines above 170 cm⁻¹, and mostly by up to 0.4 for those from 90 to 150, and none under 90 was compared. For a line near 90 cm⁻¹ that pressure softens fast, they were −5.9 and −4.4.", "Polar modes are taken at their transverse frequencies.", "The cell's angles change too, so the axes' changes needn't add up to the volume's.", "The vibrations are calculated without spin–orbit coupling, which can shift them with such heavy atoms.", "The remaining notes are on the crystal's structure and ground state.", "With spin–orbit coupling a gap in r²SCAN is usually too narrow, so it needn't be nearer the real one than the gap without."], "caution": "The crystal's structure or ground state is in some doubt; see the notes after the results.", "values": {"highest_mode_slope_cm-1_per_GPa": 4.8, "highest_mode_gruneisen_parameter": 0.15, "least_gruneisen_parameter_of_modes_from_50_cm-1": -0.37, "modes": [{"frequency_cm-1": 32, "symmetry": "Bg", "allowed_in": "Raman", "gruneisen_parameter": null, "slope_cm-1_per_GPa": null, "kinetic_energy_and_motion": "Bi 71%, O 28%"}, {"frequency_cm-1": 44, "symmetry": "Bu", "allowed_in": "infrared", "gruneisen_parameter": null, "slope_cm-1_per_GPa": null, "kinetic_energy_and_motion": "O 47%, Bi 45%"}, {"frequency_cm-1": 52, "symmetry": "Ag", "allowed_in": "Raman", "gruneisen_parameter": 0.3, "slope_cm-1_per_GPa": 0.4, "kinetic_energy_and_motion": "Bi 85%"}, {"frequency_cm-1": 56, "symmetry": "Bg", "allowed_in": "Raman", "gruneisen_parameter": 3.7, "slope_cm-1_per_GPa": 5.6, "kinetic_energy_and_motion": "Bi 79%, O 18%"}, {"frequency_cm-1": 62, "symmetry": "Au", "allowed_in": "infrared", "gruneisen_parameter": 0.0, "slope_cm-1_per_GPa": 0.0, "kinetic_energy_and_motion": "Bi 98%"}, {"frequency_cm-1": 62, "symmetry": "Ag", "allowed_in": "Raman", "gruneisen_parameter": 2.2, "slope_cm-1_per_GPa": 3.7, "kinetic_energy_and_motion": "Bi 89%"}, {"frequency_cm-1": 69, "symmetry": "Bg", "allowed_in": "Raman", "gruneisen_parameter": 1.7, "slope_cm-1_per_GPa": 3.1, "kinetic_energy_and_motion": "Bi 76%, O 23%"}, {"frequency_cm-1": 74, "symmetry": "Bu", "allowed_in": "infrared", "gruneisen_parameter": 2.1, "slope_cm-1_per_GPa": 4.1, "kinetic_energy_and_motion": "O 57%, Bi 25%, S 18%"}, {"frequency_cm-1": 76, "symmetry": "Bu", "allowed_in": "infrared", "gruneisen_parameter": 1.3, "slope_cm-1_per_GPa": 2.5, "kinetic_energy_and_motion": "Bi 49%, O 41%"}, {"frequency_cm-1": 86, "symmetry": "Ag", "allowed_in": "Raman", "gruneisen_parameter": 1.7, "slope_cm-1_per_GPa": 3.9, "kinetic_energy_and_motion": "O 55%, S 28%, Bi 17%; shifts SO₄ groups"}, {"frequency_cm-1": 89, "symmetry": "Au", "allowed_in": "infrared", "gruneisen_parameter": 2.2, "slope_cm-1_per_GPa": 5.3, "kinetic_energy_and_motion": "O 46%, Bi 28%, S 26%; shifts SO₄ groups"}, {"frequency_cm-1": 101, "symmetry": "Bg", "allowed_in": "Raman", "gruneisen_parameter": 0.4, "slope_cm-1_per_GPa": 1.0, "kinetic_energy_and_motion": "O 73%, S 17%; shifts SO₄ groups"}, {"frequency_cm-1": 103, "symmetry": "Bg", "allowed_in": "Raman", "gruneisen_parameter": 0.3, "slope_cm-1_per_GPa": 0.7, "kinetic_energy_and_motion": "O 62%, Bi 32%"}, {"frequency_cm-1": 103, "symmetry": "Ag", "allowed_in": "Raman", "gruneisen_parameter": 1.6, "slope_cm-1_per_GPa": 4.3, "kinetic_energy_and_motion": "O 66%, S 29%; shifts SO₄ groups"}, {"frequency_cm-1": 107, "symmetry": "Au", "allowed_in": "infrared", "gruneisen_parameter": 1.5, "slope_cm-1_per_GPa": 4.4, "kinetic_energy_and_motion": "O 69%, S 19%; shifts SO₄ groups"}, {"frequency_cm-1": 109, "symmetry": "Ag", "allowed_in": "Raman", "gruneisen_parameter": 1.0, "slope_cm-1_per_GPa": 2.9, "kinetic_energy_and_motion": "Bi 57%, O 34%"}, {"frequency_cm-1": 113, "symmetry": "Au", "allowed_in": "infrared", "gruneisen_parameter": 1.8, "slope_cm-1_per_GPa": 5.4, "kinetic_energy_and_motion": "O 48%, Bi 38%"}, {"frequency_cm-1": 123, "symmetry": "Bg", "allowed_in": "Raman", "gruneisen_parameter": -0.1, "slope_cm-1_per_GPa": -0.2, "kinetic_energy_and_motion": "O 79%; turns SO₄ groups"}, {"frequency_cm-1": 128, "symmetry": "Bu", "allowed_in": "infrared", "gruneisen_parameter": 1.1, "slope_cm-1_per_GPa": 3.7, "kinetic_energy_and_motion": "O 58%, Bi 32%"}, {"frequency_cm-1": 133, "symmetry": "Au", "allowed_in": "infrared", "gruneisen_parameter": 1.5, "slope_cm-1_per_GPa": 5.4, "kinetic_energy_and_motion": "O 55%, Bi 25%, S 20%; shifts SO₄ groups"}, {"frequency_cm-1": 134, "symmetry": "Bu", "allowed_in": "infrared", "gruneisen_parameter": -0.3, "slope_cm-1_per_GPa": -0.9, "kinetic_energy_and_motion": "O 83%; turns SO₄ groups"}, {"frequency_cm-1": 135, "symmetry": "Ag", "allowed_in": "Raman", "gruneisen_parameter": 0.3, "slope_cm-1_per_GPa": 1.0, "kinetic_energy_and_motion": "O 87%; turns SO₄ groups"}, {"frequency_cm-1": 141, "symmetry": "Ag", "allowed_in": "Raman", "gruneisen_parameter": 0.7, "slope_cm-1_per_GPa": 2.6, "kinetic_energy_and_motion": "O 63%, S 20%, Bi 17%; shifts SO₄ groups"}, {"frequency_cm-1": 145, "symmetry": "Au", "allowed_in": "infrared", "gruneisen_parameter": 1.1, "slope_cm-1_per_GPa": 4.0, "kinetic_energy_and_motion": "O 78%"}, {"frequency_cm-1": 145, "symmetry": "Bg", "allowed_in": "Raman", "gruneisen_parameter": 0.8, "slope_cm-1_per_GPa": 3.3, "kinetic_energy_and_motion": "O 78%, S 17%; shifts SO₄ groups"}, {"frequency_cm-1": 150, "symmetry": "Bu", "allowed_in": "infrared", "gruneisen_parameter": 0.7, "slope_cm-1_per_GPa": 2.8, "kinetic_energy_and_motion": "O 82%; turns SO₄ groups"}, {"frequency_cm-1": 159, "symmetry": "Bg", "allowed_in": "Raman", "gruneisen_parameter": 1.5, "slope_cm-1_per_GPa": 6.4, "kinetic_energy_and_motion": "O 75%, S 21%; shifts SO₄ groups"}, {"frequency_cm-1": 165, "symmetry": "Au", "allowed_in": "infrared", "gruneisen_parameter": 1.5, "slope_cm-1_per_GPa": 6.5, "kinetic_energy_and_motion": "O 95%; turns SO₄ groups"}, {"frequency_cm-1": 170, "symmetry": "Ag", "allowed_in": "Raman", "gruneisen_parameter": 0.06, "slope_cm-1_per_GPa": 0.2, "kinetic_energy_and_motion": "O 88%; turns SO₄ groups"}, {"frequency_cm-1": 171, "symmetry": "Bg", "allowed_in": "Raman", "gruneisen_parameter": 0.71, "slope_cm-1_per_GPa": 3.2, "kinetic_energy_and_motion": "O 84%, S 15%"}, {"frequency_cm-1": 176, "symmetry": "Bu", "allowed_in": "infrared", "gruneisen_parameter": 0.2, "slope_cm-1_per_GPa": 0.9, "kinetic_energy_and_motion": "O 87%; turns SO₄ groups"}, {"frequency_cm-1": 188, "symmetry": "Bg", "allowed_in": "Raman", "gruneisen_parameter": -0.16, "slope_cm-1_per_GPa": -0.8, "kinetic_energy_and_motion": "O 91%; turns SO₄ groups"}, {"frequency_cm-1": 189, "symmetry": "Au", "allowed_in": "infrared", "gruneisen_parameter": 0.28, "slope_cm-1_per_GPa": 1.4, "kinetic_energy_and_motion": "O 78%"}, {"frequency_cm-1": 192, "symmetry": "Bu", "allowed_in": "infrared", "gruneisen_parameter": 1.95, "slope_cm-1_per_GPa": 9.9, "kinetic_energy_and_motion": "O 85%; turns SO₄ groups"}, {"frequency_cm-1": 193, "symmetry": "Ag", "allowed_in": "Raman", "gruneisen_parameter": 1.93, "slope_cm-1_per_GPa": 9.9, "kinetic_energy_and_motion": "O 80%; turns SO₄ groups"}, {"frequency_cm-1": 196, "symmetry": "Bg", "allowed_in": "Raman", "gruneisen_parameter": 0.44, "slope_cm-1_per_GPa": 2.3, "kinetic_energy_and_motion": "O 81%, S 17%; shifts SO₄ groups"}, {"frequency_cm-1": 203, "symmetry": "Bu", "allowed_in": "infrared", "gruneisen_parameter": 0.68, "slope_cm-1_per_GPa": 3.6, "kinetic_energy_and_motion": "O 93%; turns SO₄ groups"}, {"frequency_cm-1": 206, "symmetry": "Ag", "allowed_in": "Raman", "gruneisen_parameter": 1.04, "slope_cm-1_per_GPa": 5.7, "kinetic_energy_and_motion": "O 88%; turns SO₄ groups"}, {"frequency_cm-1": 207, "symmetry": "Bu", "allowed_in": "infrared", "gruneisen_parameter": 0.63, "slope_cm-1_per_GPa": 3.5, "kinetic_energy_and_motion": "O 83%, S 16%"}, {"frequency_cm-1": 211, "symmetry": "Au", "allowed_in": "infrared", "gruneisen_parameter": 0.82, "slope_cm-1_per_GPa": 4.6, "kinetic_energy_and_motion": "O 91%; turns SO₄ groups"}, {"frequency_cm-1": 214, "symmetry": "Bg", "allowed_in": "Raman", "gruneisen_parameter": 0.78, "slope_cm-1_per_GPa": 4.4, "kinetic_energy_and_motion": "O 77%, S 21%; shifts SO₄ groups"}, {"frequency_cm-1": 228, "symmetry": "Au", "allowed_in": "infrared", "gruneisen_parameter": 1.0, "slope_cm-1_per_GPa": 6.0, "kinetic_energy_and_motion": "O 86%; turns SO₄ groups"}, {"frequency_cm-1": 232, "symmetry": "Ag", "allowed_in": "Raman", "gruneisen_parameter": 1.28, "slope_cm-1_per_GPa": 7.9, "kinetic_energy_and_motion": "O 94%; turns SO₄ groups"}, {"frequency_cm-1": 232, "symmetry": "Bg", "allowed_in": "Raman", "gruneisen_parameter": 0.83, "slope_cm-1_per_GPa": 5.1, "kinetic_energy_and_motion": "O 70%, S 26%; shifts SO₄ groups"}, {"frequency_cm-1": 237, "symmetry": "Bu", "allowed_in": "infrared", "gruneisen_parameter": 0.37, "slope_cm-1_per_GPa": 2.3, "kinetic_energy_and_motion": "O 71%, S 28%; shifts SO₄ groups"}, {"frequency_cm-1": 406, "symmetry": "Au", "allowed_in": "infrared", "gruneisen_parameter": -0.37, "slope_cm-1_per_GPa": -4.0, "kinetic_energy_and_motion": "O 99%; bends SO₄ groups"}, {"frequency_cm-1": 408, "symmetry": "Bu", "allowed_in": "infrared", "gruneisen_parameter": 0.43, "slope_cm-1_per_GPa": 4.6, "kinetic_energy_and_motion": "O 99%; bends SO₄ groups"}, {"frequency_cm-1": 411, "symmetry": "Ag", "allowed_in": "Raman", "gruneisen_parameter": -0.37, "slope_cm-1_per_GPa": -4.1, "kinetic_energy_and_motion": "O 100%; bends SO₄ groups"}, {"frequency_cm-1": 418, "symmetry": "Bg", "allowed_in": "Raman", "gruneisen_parameter": 0.42, "slope_cm-1_per_GPa": 4.7, "kinetic_energy_and_motion": "O 100%; bends SO₄ groups"}, {"frequency_cm-1": 422, "symmetry": "Au", "allowed_in": "infrared", "gruneisen_parameter": 0.39, "slope_cm-1_per_GPa": 4.3, "kinetic_energy_and_motion": "O 99%; bends SO₄ groups"}, {"frequency_cm-1": 429, "symmetry": "Ag", "allowed_in": "Raman", "gruneisen_parameter": 0.42, "slope_cm-1_per_GPa": 4.8, "kinetic_energy_and_motion": "O 99%; bends SO₄ groups"}, {"frequency_cm-1": 454, "symmetry": "Ag", "allowed_in": "Raman", "gruneisen_parameter": -0.02, "slope_cm-1_per_GPa": -0.2, "kinetic_energy_and_motion": "O 99%; bends SO₄ groups"}, {"frequency_cm-1": 458, "symmetry": "Au", "allowed_in": "infrared", "gruneisen_parameter": 0.21, "slope_cm-1_per_GPa": 2.5, "kinetic_energy_and_motion": "O 98%; bends SO₄ groups"}, {"frequency_cm-1": 467, "symmetry": "Bu", "allowed_in": "infrared", "gruneisen_parameter": -0.03, "slope_cm-1_per_GPa": -0.3, "kinetic_energy_and_motion": "O 98%; bends SO₄ groups"}, {"frequency_cm-1": 473, "symmetry": "Bg", "allowed_in": "Raman", "gruneisen_parameter": 0.08, "slope_cm-1_per_GPa": 1.0, "kinetic_energy_and_motion": "O 97%; bends SO₄ groups"}, {"frequency_cm-1": 483, "symmetry": "Au", "allowed_in": "infrared", "gruneisen_parameter": 0.69, "slope_cm-1_per_GPa": 8.9, "kinetic_energy_and_motion": "O 96%; bends SO₄ groups"}, {"frequency_cm-1": 484, "symmetry": "Ag", "allowed_in": "Raman", "gruneisen_parameter": 0.72, "slope_cm-1_per_GPa": 9.2, "kinetic_energy_and_motion": "O 96%; bends SO₄ groups"}, {"frequency_cm-1": 569, "symmetry": "Au", "allowed_in": "infrared", "gruneisen_parameter": 0.01, "slope_cm-1_per_GPa": 0.1, "kinetic_energy_and_motion": "O 75%, S 25%; bends SO₄ groups"}, {"frequency_cm-1": 569, "symmetry": "Ag", "allowed_in": "Raman", "gruneisen_parameter": 0.04, "slope_cm-1_per_GPa": 0.6, "kinetic_energy_and_motion": "O 74%, S 26%; bends SO₄ groups"}, {"frequency_cm-1": 583, "symmetry": "Bu", "allowed_in": "infrared", "gruneisen_parameter": 0.09, "slope_cm-1_per_GPa": 1.4, "kinetic_energy_and_motion": "O 78%, S 22%; bends SO₄ groups"}, {"frequency_cm-1": 585, "symmetry": "Bg", "allowed_in": "Raman", "gruneisen_parameter": 0.02, "slope_cm-1_per_GPa": 0.3, "kinetic_energy_and_motion": "O 80%, S 20%; bends SO₄ groups"}, {"frequency_cm-1": 590, "symmetry": "Bu", "allowed_in": "infrared", "gruneisen_parameter": 0.08, "slope_cm-1_per_GPa": 1.3, "kinetic_energy_and_motion": "O 78%, S 21%; bends SO₄ groups"}, {"frequency_cm-1": 594, "symmetry": "Au", "allowed_in": "infrared", "gruneisen_parameter": 0.16, "slope_cm-1_per_GPa": 2.4, "kinetic_energy_and_motion": "O 80%, S 20%; bends SO₄ groups"}, {"frequency_cm-1": 594, "symmetry": "Bu", "allowed_in": "infrared", "gruneisen_parameter": 0.22, "slope_cm-1_per_GPa": 3.5, "kinetic_energy_and_motion": "O 77%, S 23%; bends SO₄ groups"}, {"frequency_cm-1": 594, "symmetry": "Ag", "allowed_in": "Raman", "gruneisen_parameter": 0.06, "slope_cm-1_per_GPa": 0.9, "kinetic_energy_and_motion": "O 78%, S 22%; bends SO₄ groups"}, {"frequency_cm-1": 596, "symmetry": "Bg", "allowed_in": "Raman", "gruneisen_parameter": 0.09, "slope_cm-1_per_GPa": 1.5, "kinetic_energy_and_motion": "O 80%, S 19%; bends SO₄ groups"}, {"frequency_cm-1": 601, "symmetry": "Ag", "allowed_in": "Raman", "gruneisen_parameter": -0.05, "slope_cm-1_per_GPa": -0.7, "kinetic_energy_and_motion": "O 80%, S 20%; bends SO₄ groups"}, {"frequency_cm-1": 605, "symmetry": "Bg", "allowed_in": "Raman", "gruneisen_parameter": 0.27, "slope_cm-1_per_GPa": 4.3, "kinetic_energy_and_motion": "O 80%, S 20%; bends SO₄ groups"}, {"frequency_cm-1": 606, "symmetry": "Au", "allowed_in": "infrared", "gruneisen_parameter": -0.09, "slope_cm-1_per_GPa": -1.5, "kinetic_energy_and_motion": "O 81%, S 19%; bends SO₄ groups"}, {"frequency_cm-1": 627, "symmetry": "Bu", "allowed_in": "infrared", "gruneisen_parameter": 0.21, "slope_cm-1_per_GPa": 3.5, "kinetic_energy_and_motion": "O 71%, S 29%; bends SO₄ groups"}, {"frequency_cm-1": 632, "symmetry": "Bg", "allowed_in": "Raman", "gruneisen_parameter": 0.18, "slope_cm-1_per_GPa": 3.0, "kinetic_energy_and_motion": "O 72%, S 28%; bends SO₄ groups"}, {"frequency_cm-1": 638, "symmetry": "Ag", "allowed_in": "Raman", "gruneisen_parameter": 0.08, "slope_cm-1_per_GPa": 1.4, "kinetic_energy_and_motion": "O 75%, S 25%; bends SO₄ groups"}, {"frequency_cm-1": 640, "symmetry": "Au", "allowed_in": "infrared", "gruneisen_parameter": 0.13, "slope_cm-1_per_GPa": 2.2, "kinetic_energy_and_motion": "O 74%, S 26%; bends SO₄ groups"}, {"frequency_cm-1": 643, "symmetry": "Bg", "allowed_in": "Raman", "gruneisen_parameter": 0.34, "slope_cm-1_per_GPa": 5.9, "kinetic_energy_and_motion": "O 79%, S 21%; bends SO₄ groups"}, {"frequency_cm-1": 649, "symmetry": "Bu", "allowed_in": "infrared", "gruneisen_parameter": 0.26, "slope_cm-1_per_GPa": 4.5, "kinetic_energy_and_motion": "O 79%, S 21%; bends SO₄ groups"}, {"frequency_cm-1": 977, "symmetry": "Ag", "allowed_in": "Raman", "gruneisen_parameter": 0.01, "slope_cm-1_per_GPa": 0.2, "kinetic_energy_and_motion": "O 95%; stretches S–O"}, {"frequency_cm-1": 980, "symmetry": "Au", "allowed_in": "infrared", "gruneisen_parameter": -0.02, "slope_cm-1_per_GPa": -0.5, "kinetic_energy_and_motion": "O 97%; stretches S–O symmetrically"}, {"frequency_cm-1": 984, "symmetry": "Bu", "allowed_in": "infrared", "gruneisen_parameter": 0.11, "slope_cm-1_per_GPa": 2.9, "kinetic_energy_and_motion": "O 91%; stretches S–O"}, {"frequency_cm-1": 987, "symmetry": "Au", "allowed_in": "infrared", "gruneisen_parameter": 0.16, "slope_cm-1_per_GPa": 4.3, "kinetic_energy_and_motion": "O 95%; stretches S–O"}, {"frequency_cm-1": 988, "symmetry": "Bg", "allowed_in": "Raman", "gruneisen_parameter": 0.19, "slope_cm-1_per_GPa": 5.1, "kinetic_energy_and_motion": "O 94%; stretches S–O"}, {"frequency_cm-1": 997, "symmetry": "Ag", "allowed_in": "Raman", "gruneisen_parameter": -0.01, "slope_cm-1_per_GPa": -0.2, "kinetic_energy_and_motion": "O 63%, S 37%; stretches S–O antisymmetrically"}, {"frequency_cm-1": 997, "symmetry": "Ag", "allowed_in": "Raman", "gruneisen_parameter": 0.09, "slope_cm-1_per_GPa": 2.3, "kinetic_energy_and_motion": "O 94%; stretches S–O"}, {"frequency_cm-1": 1002, "symmetry": "Bu", "allowed_in": "infrared", "gruneisen_parameter": -0.01, "slope_cm-1_per_GPa": -0.4, "kinetic_energy_and_motion": "O 59%, S 41%; stretches S–O antisymmetrically"}, {"frequency_cm-1": 1011, "symmetry": "Au", "allowed_in": "infrared", "gruneisen_parameter": 0.0, "slope_cm-1_per_GPa": 0.1, "kinetic_energy_and_motion": "O 60%, S 40%; stretches S–O antisymmetrically"}, {"frequency_cm-1": 1034, "symmetry": "Bg", "allowed_in": "Raman", "gruneisen_parameter": 0.03, "slope_cm-1_per_GPa": 0.9, "kinetic_energy_and_motion": "O 55%, S 44%; stretches S–O antisymmetrically"}, {"frequency_cm-1": 1044, "symmetry": "Bg", "allowed_in": "Raman", "gruneisen_parameter": 0.16, "slope_cm-1_per_GPa": 4.4, "kinetic_energy_and_motion": "O 59%, S 41%; stretches S–O antisymmetrically"}, {"frequency_cm-1": 1047, "symmetry": "Bu", "allowed_in": "infrared", "gruneisen_parameter": 0.18, "slope_cm-1_per_GPa": 4.9, "kinetic_energy_and_motion": "O 60%, S 40%; stretches S–O antisymmetrically"}, {"frequency_cm-1": 1059, "symmetry": "Ag", "allowed_in": "Raman", "gruneisen_parameter": 0.14, "slope_cm-1_per_GPa": 4.1, "kinetic_energy_and_motion": "O 60%, S 40%; stretches S–O antisymmetrically"}, {"frequency_cm-1": 1077, "symmetry": "Au", "allowed_in": "infrared", "gruneisen_parameter": 0.19, "slope_cm-1_per_GPa": 5.5, "kinetic_energy_and_motion": "O 58%, S 42%; stretches S–O antisymmetrically"}, {"frequency_cm-1": 1080, "symmetry": "Ag", "allowed_in": "Raman", "gruneisen_parameter": 0.38, "slope_cm-1_per_GPa": 11.0, "kinetic_energy_and_motion": "O 59%, S 41%; stretches S–O antisymmetrically"}, {"frequency_cm-1": 1097, "symmetry": "Bu", "allowed_in": "infrared", "gruneisen_parameter": 0.36, "slope_cm-1_per_GPa": 10.6, "kinetic_energy_and_motion": "O 56%, S 44%; stretches S–O antisymmetrically"}, {"frequency_cm-1": 1102, "symmetry": "Au", "allowed_in": "infrared", "gruneisen_parameter": 0.22, "slope_cm-1_per_GPa": 6.3, "kinetic_energy_and_motion": "O 58%, S 42%; stretches S–O antisymmetrically"}, {"frequency_cm-1": 1108, "symmetry": "Bg", "allowed_in": "Raman", "gruneisen_parameter": 0.26, "slope_cm-1_per_GPa": 7.8, "kinetic_energy_and_motion": "O 55%, S 45%; stretches S–O antisymmetrically"}, {"frequency_cm-1": 1142, "symmetry": "Bu", "allowed_in": "infrared", "gruneisen_parameter": 0.34, "slope_cm-1_per_GPa": 10.4, "kinetic_energy_and_motion": "O 55%, S 45%; stretches S–O antisymmetrically"}, {"frequency_cm-1": 1145, "symmetry": "Bg", "allowed_in": "Raman", "gruneisen_parameter": 0.34, "slope_cm-1_per_GPa": 10.2, "kinetic_energy_and_motion": "O 53%, S 47%; stretches S–O antisymmetrically"}, {"frequency_cm-1": 1153, "symmetry": "Ag", "allowed_in": "Raman", "gruneisen_parameter": 0.27, "slope_cm-1_per_GPa": 8.4, "kinetic_energy_and_motion": "O 57%, S 42%; stretches S–O antisymmetrically"}, {"frequency_cm-1": 1167, "symmetry": "Au", "allowed_in": "infrared", "gruneisen_parameter": 0.3, "slope_cm-1_per_GPa": 9.4, "kinetic_energy_and_motion": "O 57%, S 43%; stretches S–O antisymmetrically"}, {"frequency_cm-1": 1200, "symmetry": "Bg", "allowed_in": "Raman", "gruneisen_parameter": 0.12, "slope_cm-1_per_GPa": 3.7, "kinetic_energy_and_motion": "O 56%, S 44%; stretches S–O antisymmetrically"}, {"frequency_cm-1": 1200, "symmetry": "Bu", "allowed_in": "infrared", "gruneisen_parameter": 0.15, "slope_cm-1_per_GPa": 4.8, "kinetic_energy_and_motion": "O 57%, S 43%; stretches S–O antisymmetrically"}], "bulk_modulus_GPa": 38, "percent_change_of_axes_for_1_percent_of_volume": {"a": 0.26, "b": 0.17, "c": 0.57}}, "structure": {"cell": {"a": 17.425, "b": 6.807, "c": 8.354, "beta": 101.54}, "sites": [["Bi", "8f", 0.1498, 0.1051, 0.0526], ["S", "4e", 0, 0.9294, 0.25], ["S", "8f", 0.189, 0.4088, 0.6937], ["O", "8f", 0.0214, 0.1907, 0.8993], ["O", "8f", 0.0694, 0.0558, 0.2439], ["O", "8f", 0.1424, 0.409, 0.1659], ["O", "8f", 0.1516, 0.2544, 0.5847], ["O", "8f", 0.1982, 0.3521, 0.8697], ["O", "8f", 0.2286, 0.056, 0.3262]], "relaxed_in": "r²SCAN", "starting_structure": "a calculated one from the Materials Project"}, "ground_state": {"method": "r²SCAN", "program": "dft", "energy_above_hull_meV_per_atom": 0, "magnetic_order": "none"}, "notes_on_the_results": {"notes": ["The line at 44 cm⁻¹ moves too unevenly on the two sides to have a single slope. Squeezing and stretching give Grüneisen parameters of 7.17 and 3.16. Any other figure for such a line is the mean of the two sides', and counts as no value.", "A separate calculation of its harmonic spectrum, by frozen waves, found no imaginary mode at its own wavevectors.", "The remaining notes are on the crystal's structure and ground state.", "Learned potentials relaxed some other structures of this formula and put them higher, and DFT didn't calculate them, so one may still be lower.", "Without spin–orbit coupling, a wide gap in r²SCAN of an oxide of Bi is typically within about 10% of the measured edge of absorption."]}, "run_times": {"this_property": ["r²SCAN relaxation in a fixed cell, 9 runs (34 atoms, 100 k-points): from 34 s (4 steps) to 69 s (7 steps) on 16 vCPUs (AMD EPYC), summing to 8.5 min.", "r²SCAN DFPT Γ-point phonons with their ground state, 3 runs (34 atoms, 30 k-points): 99 s to 2.0 min each on 16 vCPUs (AMD EPYC), summing to 5.5 min.", "Together these used 3.7 vCPU-hours."]}}